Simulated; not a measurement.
{"material": "A free film of monoclinic (P2₁/c) HfO2 with (100) faces, 3 layers of cations thick, at its crystal's own lattice, bare", "series": ["A free film of HfO2 with faces that come from the fluorite cube's {100}, 3 layers of cations thick, at its crystal's own lattice, bare. What changes is the phase and its face.", "A free film of monoclinic (P2₁/c) HfO2 with (100) faces, at its crystal's own lattice, bare. What changes is the thickness.", "A free film of a compound in the phase monoclinic (P2₁/c) with (100) faces, 3 layers of cations thick, at its crystal's own lattice, bare. What changes is the compound."], "method": "Plane-wave PAW DFT in VASP 6.6.1, with static nuclei and a 600 eV cutoff, on a neutral periodic film of Hf6O12 with 14 Å of vacuum and a dipole correction. It was cut from the crystal's r²SCAN+rVV10 structure (indexed on a cell of 5.087, 5.183 and 5.249 Å at 90.0°, 99.3° and 90.0°), with a face of 5.183 × 5.249 Å at 90.0°. Energies are on a 2×2 k-mesh that is shifted off Γ. Levels are on a 2×2 one with Γ, which can miss a band's edge, and so are HSE06's energies, as differences from r²SCAN+rVV10's. One-shot HSE06 is HSE06's energy and levels on r²SCAN+rVV10's orbitals, without self-consistency. There is no vibrational energy, substrate or electrode. The learned potential PET-MAD, with an electrostatic term of ours, relaxed 379 arrangements of a face on 1 cut between the layers of cations, with the inside held, and then 39 whole films. It also relaxed 1 start made from the forms that like films take at another thickness or strain, in a smaller cell or in a like compound. With steps from PET-MAD, r²SCAN+rVV10 relaxed 6 structures, and this is the lowest that keeps the phase. The others ended +0.10, +0.18, +0.19, +0.25 and -2.19 eV from it. No larger cell was searched, and no other phase unless this film or a like one fell into it. Every atom was free, with no symmetry. The other functionals' values are single points on that structure and on its crystal's. By our own marks, a film keeps its phase if at most a twentieth of its middle layers' bonds break, as few are new, and as vectors they lie within 0.42 Å of the crystal's on average. A bond that moves by over 1.2 Å counts as broken.", "known_errors": ["r²SCAN+rVV10's bare surface energies, as means over Wulff shapes, against 17 measured on oxides, nearly all by calorimetry on powders: 28% off on average (our mark is 25%), and 7 are too large in size; the changes between them are 79% off (mark 50%), and 37 of 49 go the right way. This missed our marks. The measurements disagree too: monoclinic ZrO2 has 3.45 J/m² by its heat of solution (Radha et al., 2009), and 1.93 by that of adsorbing water (Drazin and Castro, 2015).", "r²SCAN+rVV10's shifts of the outer atoms, against 18 from diffraction on TiO2, Al2O3, MgO and ZnO: 64% off on average (our mark is 40%), and 12 are too large in size; 16 of 18 have the right sign. This missed our marks.", "The crystals' ionisation energies in HSE06, one-shot or self-consistent, against 9 from photoemission on oxides and GaN: 7% off on average (our mark is 10%), and 3 are too large in size; the changes between them are 71% off (mark 50%), and 24 of 27 go the right way. This missed our marks.", "A search with twice the effort, from another seed, found a lower form, by over 0.02 J/m², in 0 of 40 bare films that keep their phase. The largest gain was 0.00 J/m², or 0% of their mean surface energy.", "The records give the forms so found, but a film with no such start may have missed as much.", "In PBEsol, Quantum ESPRESSO's energies for each area differ from VASP's by 1.1% on average, in 82 of our bare films.", "On average over the 348 of our bare HfO2 films that had both, one-shot HSE06 differs from self-consistent HSE06 by 0.3% in the energy for each area, +0.05 eV (+0.6%) in the ionisation energy and +0.13 eV (+2.5%) in the gap.", "Another code, our DFT code, with its own PAW files, puts the polar, antipolar and tetragonal crystals' r²SCAN+rVV10 energies over the monoclinic's within 2.1 meV per cation of VASP's, and within 3.5%."], "doubts": ["Some of these results are doubtful; see the notes after them."], "thickness_at_the_crystal's_density_nm": 0.75, "r²SCAN+rVV10_phase": "Of the 28 bonds that its middle has as cut, it has broken 0, and it has made 0 new. As vectors they lie 0.18 Å from the crystal's. The coordination there is 6.6. So it keeps its phase. It is only metastable, as another film that was found lies 2.19 eV a cell (365 meV per cation) lower in r²SCAN+rVV10, at the same lattice. Of the 28 bonds that that one's middle has as cut, it has broken 12, and it has made 2 new. As vectors they lie 1.02 Å from the crystal's. The coordination there is 5.7. So it has left its phase, as it was cut. Of the compound's crystals that we calculated, each turned and strained to fit, the nearest to its middle is tetragonal (P4₂/nmc), with the atoms a root-mean-square 0.36 Å off, and the next is polar orthorhombic (Pmn2₁), at 0.44 Å. That is no close fit.", "energies": {"about": "The film's energy over that of its crystal, for the area of its two faces, so it's their mean.", "surface_energy_J_per_m2": {"r²SCAN+rVV10": 2.549, "r²SCAN": 2.315, "PBEsol": 2.185, "LDA": 2.419, "one-shot HSE06": 2.17, "HSE06": 2.165, "spread_as_percent_of_the_main_value": 15}, "the_compound's_usual_phase": "monoclinic (P2₁/c)", "the_film's_energy_over_that_phase's_crystal_meV_per_cation": {"r²SCAN+rVV10": 1442.7, "r²SCAN": 1310.1, "PBEsol": 1236.9, "LDA": 1369.4, "one-shot HSE06": 1228.4, "HSE06": 1225.2}}, "r²SCAN+rVV10_stress": {"about": "The film's stress beyond its crystal's, as the mean of its two faces. It's positive where a face would shrink, and x is along the cell's first axis.", "surface_stress_N_per_m": {"xx": 2.07, "yy": -1.55, "xy": 0.0}}, "levels_eV": {"the_top's_vacuum_over_the_bottom's": {"r²SCAN+rVV10": -1.14, "r²SCAN": -1.14, "PBEsol": -1.05, "LDA": -1.04, "HSE06": -1.2}, "about_the_edges": "Against the vacuum beside each face. The film's own edges are its last filled and first empty levels, wherever in the film they lie. The crystal's edges are those of the bulk, placed by the mean potential at the middle layers' cations, so they leave out surface states and confinement.", "the_film's_own_edges": {"r²SCAN+rVV10": {"top": {"ionisation_energy": 5.67, "electron_affinity": 2.55}, "bottom": {"ionisation_energy": 6.81, "electron_affinity": 3.69}, "gap": 3.12}, "one-shot HSE06": {"top": {"ionisation_energy": 6.44, "electron_affinity": 2.26}, "bottom": {"ionisation_energy": 7.58, "electron_affinity": 3.4}, "gap": 4.18}, "HSE06": {"top": {"ionisation_energy": 6.36, "electron_affinity": 2.29}, "bottom": {"ionisation_energy": 7.56, "electron_affinity": 3.49}, "gap": 4.07}}, "the_crystal's_edges": {"r²SCAN+rVV10": {"top": {"ionisation_energy": 6.95, "electron_affinity": 2.39}, "bottom": {"ionisation_energy": 8.08, "electron_affinity": 3.53}, "gap": 4.55}, "one-shot HSE06": {"top": {"ionisation_energy": 7.68, "electron_affinity": 1.93}, "bottom": {"ionisation_energy": 8.82, "electron_affinity": 3.07}, "gap": 5.76}, "HSE06": {"top": {"ionisation_energy": 7.64, "electron_affinity": 1.98}, "bottom": {"ionisation_energy": 8.84, "electron_affinity": 3.18}, "gap": 5.66}}}, "r²SCAN+rVV10_structure": {"about": "Coordinations are Hoppe's effective ones, with their weighted bond lengths. An anion's charge is Bader's, with its hydrogens'. A face's anions are those down to 1.2 Å under its outer layer of cations.", "space_group_within_0.05_A": "Pc", "its_cut_leaves_two_like_faces": false, "the_crystal": {"coordination": 6.8, "bond_A": 2.125, "bader_charge_e": 2.65, "anions": ["4 O on 3 cations at 2.08 Å, -1.30 e", "4 O on 4 cations at 2.19 Å, -1.35 e"]}, "layers_of_cations_from_the_top": {"coordination": [4.6, 6.6, 5.3], "bond_A": [2.016, 2.122, 2.077], "bader_charge_e": [2.58, 2.64, 2.58]}, "spacings_between_them_A": [2.681, 2.221], "their_changes_from_the_crystal's_percent": [-3.6, -0.8], "each_face's_anions_and_any_foreign_ones_inside": {"top": ["2 O on 2 cations at 1.98 Å, -1.27 e", "2 O on 3 cations at 2.15 Å, -1.35 e"], "bottom": ["2 O on 2 cations at 1.97 Å, -1.22 e", "2 O on 4 cations at 2.25 Å, -1.37 e"]}, "cell_A": [[5.183, 0.0, 0.0], [0.0, 5.249, 0.0], [0.0, 0.0, 20.6]], "fractional_positions": {"O": "0.6886 0.2049 0.6610; 0.8079 0.7047 0.6610; 0.3410 0.5677 0.5862; 0.1553 0.0675 0.5862; 0.8480 0.4197 0.5374; 0.6483 0.9198 0.5374; 0.2411 0.8205 0.4575; 0.2553 0.3205 0.4575; 0.7364 0.2864 0.4243; 0.7599 0.7864 0.4243; 0.3215 0.7345 0.3390; 0.1749 0.2346 0.3390", "Hf": "0.5129 0.9071 0.6256; 0.9840 0.4070 0.6256; 0.9645 0.0654 0.4955; 0.5320 0.5655 0.4955; 0.4338 0.0410 0.3877; 0.0626 0.5410 0.3877"}}, "notes_on_the_results": {"doubts": ["Any faces with which it leaves its phase are passed over, so its faces needn't be those that it has at other thicknesses.", "No barrier towards the lower film was calculated, so this one may only rest on a shoulder on the way there."]}, "run_times": ["a crystal's r²SCAN+rVV10 relaxation in VASP, with steps from PET-MAD, 3 runs (12 to 24 atoms): 415 to 482 s each on 16 vCPUs (AMD EPYC).", "a search of the faces with the learned potential PET-MAD, 2 runs (18 atoms): 191 to 789 s each on 16 vCPUs (AMD EPYC, Intel Xeon).", "a film's r²SCAN+rVV10 relaxation in VASP, with steps from PET-MAD, 6 runs (18 atoms): 254 to 428 s each on 8 vCPUs (AMD EPYC, Intel Xeon).", "relaxations with the learned potential PET-MAD (18 atoms): 28 s on 8 vCPUs (AMD EPYC).", "a film's single points in VASP, in r²SCAN+rVV10, r²SCAN, PBEsol and the LDA, with Bader's charges by critic2 (18 atoms): 392 s on 8 vCPUs (AMD EPYC).", "a film's one-shot HSE06 single point in VASP, after one in r²SCAN+rVV10 (18 atoms): 114 s on 16 vCPUs (AMD EPYC).", "a film's HSE06 single point in VASP, after one in r²SCAN+rVV10 (18 atoms): 421 s on 16 vCPUs (Intel Xeon).", "a crystal's single points in VASP, in r²SCAN+rVV10, r²SCAN, PBEsol and the LDA, with Bader's charges by critic2 (12 atoms): 158 s on 8 vCPUs (AMD EPYC).", "a crystal's one-shot HSE06 single point in VASP, after one in r²SCAN+rVV10, 2 runs (12 atoms): 101 to 135 s each on 8 vCPUs (AMD EPYC).", "a crystal's HSE06 single point in VASP, after one in r²SCAN+rVV10 (12 atoms): 631 s on 16 vCPUs (AMD EPYC).", "a crystal's single points in VASP, in r²SCAN+rVV10, r²SCAN, PBEsol and the LDA, with Bader's charges by critic2 (12 atoms): 176 s on 16 vCPUs (AMD EPYC).", "a crystal's HSE06 single point in VASP, after one in r²SCAN+rVV10 (12 atoms): 583 s on 32 vCPUs (AMD EPYC).", "a crystal's r²SCAN+rVV10 relaxation in VASP, with steps from PET-MAD, 6 runs (12 atoms): 264 to 519 s each on 8 vCPUs (AMD EPYC)."]}